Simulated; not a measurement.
{"formula": "HfZr3Co8", "space_group": "R3m", "property": "relaxed structure and formation energy", "method": {"name": "r²SCAN", "program": "dft", "known_error": "On magnetic metals in our tests, it missed measured formation enthalpies by 0.08 eV per atom and volumes by 2% on average. Its competing phases and elements may have used any of our builds. Put on one zero, their energies agreed within 0.13 meV per atom in nine of ten, but about one magnetic run in fifty ended in another state."}, "notes": ["A learned potential took the relaxation's first steps, and DFT finished it. No distortion of lower symmetry was looked for, except any that an order of spins or orbitals brings, so the crystal may be unstable against one.", "The values with spin–orbit coupling rest on a further run, with no atom moved and the spins started along c. All the others leave it out.", "The hull is built from a list of measured and predicted phases of these elements, in the same method. Most of those were relaxed by a learned potential and then loosely by DFT, which in a few left the potential's cell as it was.", "In our tests the cohesive energies of 22 transition metals missed by 0.4 eV per atom on average, and a compound carries its elements' errors in proportion.", "The states at the Fermi level are averaged over about 0.1 eV.", "A label such as Zr1 counts that element's sites, in the structure's order.", "The formation energy is relative to hcp Hf, ω-Zr (lower in r²SCAN than its usual form) and ferromagnetic fcc Co (lower in r²SCAN than its usual form).", "Our list of phases has no other structure of this formula, so none was compared.", "r²SCAN puts the magnetic metals Cr, Fe and Co too low in energy beside many of their compounds, so one that has been made can seem unstable, most of all where that element is among its competing phases. In our tests, the formation energies of CoSb, Co₂P, Zr₂Co, HfCo₂, FeGe, FeSi and Cr₃Si lay about 0.1 to 0.2 eV per atom above measured ones, but those of Pt's alloys with Cr or Fe (CrPt₃, FePt, FePt₃ and Fe₃Pt) lay about as far below.", "r²SCAN can give a metal moments that are too large, or that the real one lacks, and can choose the wrong order."], "values": {"formation_energy_eV_per_atom": -0.229, "energy_above_hull_meV_per_atom": 35, "cohesive_energy_eV_per_atom": 5.33, "band_gap_eV": 0.0, "states_at_fermi_level_per_eV_per_atom": 0.56, "unenhanced_sommerfeld_coefficient_mJ_per_K2_per_mol_of_atoms": 1.32, "density_g_per_cm3": 9.21, "volume_Å3_per_atom": 13.88, "magnetic_order": "ferromagnetic", "kind_of_order_is_decided_in_this_method": true, "net_moment_μB_per_formula_unit": 8.11, "formation_energy_with_spin_orbit_eV_per_atom": -0.232, "band_gap_with_spin_orbit_eV": 0.0, "states_at_fermi_level_with_spin_orbit_per_eV_per_atom": 0.57, "dimensions_of_bonding": 3, "is_polar": true, "nearest_neighbours_Å": {"Co–Co": 2.44, "Zr–Co": 2.86, "Hf–Co": 2.87}, "neighbours": {"Hf": "12 Co at 2.87 Å and 4 Zr at 3.00 Å", "Zr1": "12 Co (3 at 2.87, 6 at 2.88 and 3 at 2.89 Å), 1 Hf at 3.00 Å and 3 Zr at 3.00 Å", "Zr2": "12 Co (3 at 2.87 and 9 at 2.88 Å) and 4 Zr (3 at 3.00 and 1 at 3.01 Å)", "Zr3": "12 Co (3 at 2.86 and 9 at 2.87 Å), 3 Hf at 3.00 Å and 1 Zr at 3.01 Å", "Co1": "6 Co (3 at 2.44 and 3 at 2.45 Å), 3 Hf at 2.87 Å and 3 Zr at 2.87 Å [icosahedron]", "Co2": "6 Co at 2.46 Å and 6 Zr at 2.87 Å [icosahedron]", "Co3": "6 Co (3 at 2.45 and 3 at 2.46 Å), 1 Hf at 2.87 Å and 5 Zr (2 at 2.87, 2 at 2.88 and 1 at 2.89 Å) [icosahedron]", "Co4": "6 Co (1 at 2.44, 4 at 2.45 and 1 at 2.46 Å), 4 Zr (1 at 2.86 and 3 at 2.88 Å) and 2 Hf at 2.87 Å [icosahedron]"}, "lowest_mixture_of_other_formulas": [{"formula": "Zr6Co23", "space_group": "Fm-3m", "share_of_atoms": 0.569, "formation_energy_eV_per_atom": -0.195, "structure_is_from": "the Materials Project"}, {"formula": "ZrCo", "space_group": "Pm-3m", "share_of_atoms": 0.265, "formation_energy_eV_per_atom": -0.318, "structure_is_from": "the Materials Project"}, {"formula": "HfCo", "space_group": "Pm-3m", "share_of_atoms": 0.167, "formation_energy_eV_per_atom": -0.412, "structure_is_from": "the Materials Project"}], "energy_above_that_mixture_meV_per_atom": 35}, "structure": {"cell": {"a": 4.902, "c": 24.017}, "sites": [["Hf", "3a", 0, 0, 0], ["Zr", "3a", 0, 0, 0.1248], ["Zr", "3a", 0, 0, 0.5], ["Zr", "3a", 0, 0, 0.6251], ["Co", "3a", 0, 0, 0.3126], ["Co", "3a", 0, 0, 0.8125], ["Co", "9b", 0.1663, 0.8337, 0.8962], ["Co", "9b", 0.1667, 0.8333, 0.3954]], "relaxed_in": "r²SCAN", "before_relaxation": {"source": "a calculated one from the Alexandria database", "space_group": "R3m", "cell": {"a": 4.884, "c": 23.931}, "sites": [["Hf", "3a", 0, 0, 0], ["Zr", "3a", 0, 0, 0.125], ["Zr", "3a", 0, 0, 0.5001], ["Zr", "3a", 0, 0, 0.6251], ["Co", "3a", 0, 0, 0.3127], ["Co", "3a", 0, 0, 0.8127], ["Co", "9b", 0.1659, 0.8341, 0.8963], ["Co", "9b", 0.1667, 0.8333, 0.3954]]}}, "notes_on_the_results": {"notes": ["The relaxed crystal is itself among the listed phases, one from Alexandria."]}, "run_times": {"relaxation_and_ground_state": ["The learned potential PET-OMat, first guess at the structure, which DFT may not use (12 atoms): 11 s on 4 vCPUs (AMD EPYC).", "r²SCAN single point, 2 runs (12 atoms, spin-polarised): 52 s (64 k-points) and 82 s (256 k-points, light settings) on 4 vCPUs (AMD EPYC).", "r²SCAN relaxation, 3 runs (spin-polarised): from 33 s (12 atoms, 256 k-points, 5 steps) to 52 s (24 atoms, 128 k-points, 5 steps) on 16 vCPUs (AMD EPYC), summing to 2.0 min.", "r²SCAN single point, 9 runs (12 atoms, 256 k-points, light settings): from 18 s to 51 s (spin-polarised) on 4 vCPUs (AMD EPYC), summing to 6.1 min.", "r²SCAN single point, 15 runs (spin-polarised): from 20 s (12 atoms, 500 k-points) to 54 s (24 atoms, 256 k-points) on 16 vCPUs (AMD EPYC), summing to 7.5 min.", "r²SCAN relaxation, with its SCF unconverged (12 atoms, 256 k-points, spin-polarised, 2 steps): 4.5 min on 16 vCPUs (AMD EPYC).", "r²SCAN relaxation (12 atoms, 256 k-points, spin-polarised, 9 steps): 13 min on 16 vCPUs (AMD EPYC).", "r²SCAN single point with band energies (12 atoms, 512 k-points, bands at 150 k-points, spin-polarised): 58 s on 16 vCPUs (AMD EPYC).", "r²SCAN single point with density of states (12 atoms, 108 k-points, 864-point k-mesh for the density of states, spin-polarised): 23 s on 16 vCPUs (AMD EPYC).", "r²SCAN+SOC single point with density of states (12 atoms, 108 k-points, 864-point k-mesh for the density of states): 62 s on 16 vCPUs (AMD EPYC).", "Together these used 8.4 vCPU-hours."]}}